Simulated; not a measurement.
{"property": "binding energies and charge levels of a defect pair", "host": "silicon", "formula": "Si", "space_group": "Fd-3m", "defect": "Ga on a site of Si next to Zn on a site of Si", "symbol": "Ga_Si–Zn_Si", "method": "The defects' values and the gaps are calculated by DFT, and not measured. The main ones are the hybrid HSE06's, with r²SCAN's beside them where those were obtained. The program is the DFT code, a plane-wave PAW code, at 420 eV, with one mean-value k-point in each supercell. In every functional the cell is held at r²SCAN's lattice, and the host's sites and the distances between them are r²SCAN's. At each charge r²SCAN relaxed many starts in the small cell (sites, bonds made or broken, spins and random moves), and the best of those in the main cell. HSE06 then relaxed the best few at the charges that might be stable, with further starts where a carrier might settle on one atom. In the main cell the lowest states' energies add r²SCAN's change from that k-point to a 2×2×2 mesh. Charged cells have Kumagai and Oba's correction (Phys. Rev. B 89, 195205), by our own code, with the static permittivity. Band edges are the perfect crystal's in the same functional, a hybrid's from a coarse mesh plus r²SCAN's change to a fine one, and they aren't shifted to the measured gap. As a check of the size, r²SCAN's lowest structures were relaxed again in the large cell. There is no spin–orbit coupling, dispersion term or vibrational energy. Each run's spin is collinear and fixed. Open shells with no net spin were tried only on dangling bonds in a covalent crystal, or where some moments had turned over by themselves. Holes on separate anions were mostly tried only with parallel spins, so their net spin is undecided.", "known_error": "Against 60 measured levels of pairs, most of them in Si and none a deep one in an oxide, this method's HSE06 missed by 0.09 eV on average and by at most 0.42, so close levels or spins may be in the wrong order, and 14 of the 60 came out metastable or at or beyond a band's edge. Against 18 measured binding energies HSE06 missed by 0.21 eV on average and by at most 0.74, nearly always binding too strongly. Other functionals' values weren't checked against measurements. Levels in wide-gap oxides and nitrides are probably less sure, since they move with the share of exact exchange. The large cell moved about 95% of r²SCAN's levels and bindings by 0.09 eV or less, though it tends to move a layered host's further. Searching 61 defects again, with three times the random moves, found a lower state in HSE06 for 5 of them, by 0.2 to 0.5 eV, and at 7 of 183 stable charges.", "definitions": "The two parts are nearest neighbours of their kinds of site, and an interstitial lies beside its partner or on an atom beside it. A binding energy is the separate parts' energy less the pair's, so it's positive where they attract. At a fixed charge the parts share it in the cheapest way that their counted states allow, which may leave a hole (h⁺) or an electron (e⁻) to the crystal. At a given Fermi level each has its own stable charge, and electrons come and go at that level. A neutral defect is the lowest of its neutral state and its charged ones with their carriers given to the crystal, at the band's edge or self-trapped. Each charge has the lowest sites, shape and spin that were found for it, so a level may join states on unlike sites. Levels are thermodynamic. Stable charges, structures and unlabelled values are HSE06's. A level at or just beyond an edge is of a localised state, and may lie inside the real gap, above all where HSE06's is too narrow. Another functional's values are for the same charges, from its own valence band, and may lie outside its own gap. They're left out where no such state was obtained in it, or its lowest isn't counted. A state isn't counted if a carrier has over 30% of its weight spread on the far half of the atoms, so shallow, hydrogen-like levels are missing, and such a donor or acceptor shows as charged across the gap. Nor is one in which the host breaks down at an extreme charge, by joining its anions with more holes than the parts bring or by further atoms leaving their sites, though most that have a milder charge's shape do count, as do most pairs with v_O at +2. Such states weren't searched in full. A state's energy is its cell's less the perfect cell's, with its electrons exchanged at the valence band's top and no reservoir for its atoms. Its nearest atoms are in Å from its middle. An atom's moment is the spin in its share of the cell, which can be a neighbour's dangling bond's. A small v is a vacancy.", "notes_with_values_in_HSE06_unless_they_name_another_method": ["Some of these results are doubtful; see the notes after them."], "band_gap_eV": {"HSE06": 1.14, "r2SCAN": 0.77}, "binding_energies": {"at_fixed_charge": [{"reaction": "Ga_Si(-1) + Zn_Si(+1) → Ga_Si–Zn_Si(0)", "binding_eV": {"HSE06": 1.18, "r2SCAN": 0.88, "r2SCAN_in_the_large_cell": 0.85}}, {"reaction": "Ga_Si(-1) + Zn_Si(0) → Ga_Si–Zn_Si(-1)", "binding_eV": {"HSE06": 0.95, "r2SCAN": 0.69, "r2SCAN_in_the_large_cell": 0.67}}], "by_fermi_level_in_HSE06": [{"fermi_level": "the valence band's top", "reaction": "Ga_Si(-1) + Zn_Si(0) → Ga_Si–Zn_Si(0) + e⁻", "binding_eV": {"HSE06": 1.18}}, {"fermi_level": "mid-gap", "reaction": "Ga_Si(-1) + Zn_Si(-1) → Ga_Si–Zn_Si(-1) + e⁻", "binding_eV": {"HSE06": 0.7}}, {"fermi_level": "the conduction band's bottom", "reaction": "Ga_Si(-1) + Zn_Si(-2) → Ga_Si–Zn_Si(-1) + 2 e⁻", "binding_eV": {"HSE06": -0.39}}], "between_neutral_defects_in_HSE06": {"binding_eV": {"HSE06": 1.18}, "with_their_carriers_in_the_crystal": ["Ga_Si(-1)"]}}, "stable_charges_in_HSE06": [0, -1], "charge_transition_levels": [{"transition": "(0/-1)", "above_valence_band_eV": {"HSE06": 0.23, "r2SCAN": 0.13, "r2SCAN_in_the_large_cell": 0.14}, "below_conduction_band_in_HSE06_eV": 0.91}], "parts_alone": {"Ga_Si": {"stable_charges_in_HSE06": [-1], "charge_transition_levels": []}, "Zn_Si": {"stable_charges_in_HSE06": [0, -1, -2], "charge_transition_levels": [{"transition": "(0/-1)", "above_valence_band_eV": {"HSE06": 0.32, "r2SCAN": 0.18, "r2SCAN_in_the_large_cell": 0.2}, "below_conduction_band_in_HSE06_eV": 0.83}, {"transition": "(-1/-2)", "above_valence_band_eV": {"HSE06": 0.63, "r2SCAN": 0.45, "r2SCAN_in_the_large_cell": 0.46}, "below_conduction_band_in_HSE06_eV": 0.52}], "levels_at_or_just_beyond_an_edge_in_HSE06": [{"transition": "(+1/0)", "above_valence_band_eV": {"HSE06": 0.01, "r2SCAN": -0.06, "r2SCAN_in_the_large_cell": -0.04}, "below_conduction_band_in_HSE06_eV": 1.14}]}}, "states": [{"method": "HSE06, with r²SCAN's change to the finer mesh in its energy", "charge": 1, "stable_for_fermi_levels_eV": null, "net_spin_μB": 0, "structure": "One Zn lies on a 4-fold site of Si, with 3 Si at 2.31 to 2.43 Å and 1 Ga at 2.92 Å. One Ga lies on a 4-fold site of Si, with 3 Si at 2.36 to 2.39 Å and 1 Zn at 2.92 Å. Those two atoms are 2.92 Å apart.", "energy_eV": {"HSE06": -5827.354}, "of_which_Kumagai_Oba_correction_eV": 0.071}, {"method": "HSE06, with r²SCAN's change to the finer mesh in its energy", "charge": 0, "stable_for_fermi_levels_eV": [0.0, 0.23], "net_spin_μB": 1, "structure": "One Ga lies 0.30 Å from a 4-fold site of Si, with 3 Si at 2.36 to 2.38 Å and 1 Zn at 2.96 Å. One Zn lies 0.31 Å from a 4-fold site of Si, with 3 Si at 2.32 to 2.40 Å and 1 Ga at 2.96 Å. Those two atoms are 2.96 Å apart. Its largest moments, in μB, are 0.15 on Si, 0.15 on Si and 0.11 on Zn.", "energy_eV": {"HSE06": -5827.403}, "of_which_Kumagai_Oba_correction_eV": 0, "nearest_atoms": ["Ga 0.83 -0.87 0.87", "Zn -0.83 0.87 -0.87", "Si 0.78 2.06 -2.06", "Si -0.80 -2.08 2.08", "Si 2.05 0.78 2.07", "Si 2.05 -2.07 -0.78", "Si -2.11 -0.79 -2.02", "Si -2.11 2.02 0.79"]}, {"method": "HSE06, with r²SCAN's change to the finer mesh in its energy", "charge": -1, "stable_for_fermi_levels_eV": [0.23, 1.14], "net_spin_μB": 0, "structure": "One Ga lies on a 4-fold site of Si, with 3 Si at 2.37 Å and 1 Zn at 2.97 Å. One Zn lies 0.33 Å from a 4-fold site of Si, with 3 Si at 2.33 to 2.34 Å and 1 Ga at 2.97 Å. Those two atoms are 2.97 Å apart.", "energy_eV": {"HSE06": -5827.171}, "of_which_Kumagai_Oba_correction_eV": 0.091, "nearest_atoms": ["Ga -0.86 0.85 0.86", "Zn 0.86 -0.85 -0.86", "Si 2.04 0.79 -2.04", "Si 2.03 -2.02 0.79", "Si -0.79 -2.02 -2.03", "Si -2.08 -0.77 2.08", "Si -2.07 2.07 -0.78", "Si 0.78 2.07 2.07"], "next_state_found": {"method": "HSE06", "higher_by_eV": {"HSE06": 0.67}, "net_spin_μB": 2, "structure": "One Zn lies on a 4-fold site of Si, with 3 Si at 2.33 to 2.42 Å and 1 Ga at 2.53 Å. One Ga lies on a 4-fold site of Si, with 3 Si at 2.37 to 2.39 Å and 1 Zn at 2.53 Å. Those two atoms are 2.53 Å apart. Its largest moments, in μB, are 0.34 on Zn, 0.32 on Ga, 0.22 on Si and 0.21 on Si."}}, {"method": "HSE06, with r²SCAN's change to the finer mesh in its energy", "charge": -2, "stable_for_fermi_levels_eV": null, "net_spin_μB": 1, "structure": "One Ga lies on a 4-fold site of Si, with 3 Si at 2.38 Å and 1 Zn at 2.56 Å. One Zn lies on a 4-fold site of Si, with 3 Si at 2.34 Å and 1 Ga at 2.56 Å. Those two atoms are 2.56 Å apart. Its largest moments, in μB, are 0.31 on Ga and 0.20 on Zn.", "energy_eV": {"HSE06": -5825.887}, "of_which_Kumagai_Oba_correction_eV": 0.386}, {"method": "HSE06, with r²SCAN's change to the finer mesh in its energy", "charge": -3, "stable_for_fermi_levels_eV": null, "net_spin_μB": 0, "structure": "One Ga lies on a 4-fold site of Si, with 3 Si at 2.38 Å and 1 Zn at 2.39 Å. One Zn lies on a 4-fold site of Si, with 3 Si at 2.34 Å and 1 Ga at 2.39 Å. Those two atoms are 2.39 Å apart.", "energy_eV": {"HSE06": -5824.18}, "of_which_Kumagai_Oba_correction_eV": 0.871}], "search": {"charges_tried": [-5, -4, -3, -2, -1, 0, 1, 2, 3], "r2SCAN_relaxations_in_the_small_cell": 317, "r2SCAN_relaxations_in_the_main_cell": 22, "HSE06_relaxations": 7}, "host_crystal": {"lattice": "relaxed in r²SCAN", "primitive_cell_Å": ["0.0000 2.7221 -2.7221", "-2.7221 -2.7221 0.0000", "0.0000 2.7221 2.7221"], "atoms_Å": ["Si -2.0415 0.6805 -2.0416", "Si -0.6805 2.0416 2.0416"], "static_permittivity_in_r2SCAN_xx_yy_zz": [11.7, 11.7, 11.7], "supercells": {"small": {"atoms": 64, "nearest_image_Å": 10.9}, "main": {"atoms": 216, "nearest_image_Å": 16.3, "matrix": [[-3, -6, -3], [-3, 0, 3], [-3, 0, -3]], "k_point": [0.23, -0.23, -0.25]}, "large": {"atoms": 512, "nearest_image_Å": 21.8}}}, "notes_on_the_results": {"notes_with_values_in_HSE06_unless_they_name_another_method": ["Zn_Si(+1) has another spin within 0.1 eV, so its spin is undecided."]}, "run_times": ["search of many r²SCAN relaxations, four at a time, in the small cell, 13 runs (64 atoms): 311 to 920 s each on 16 vCPUs (AMD EPYC, Intel Xeon).", "r²SCAN relaxation, in the main cell, 26 runs: 70 to 285 s each on 8 vCPUs (AMD EPYC).", "HSE06 band edges, in the primitive cell (2 atoms): 7 s on 32 vCPUs (AMD EPYC).", "r²SCAN band edges, in the primitive cell, 2 runs (2 atoms): 6 to 14 s each on 32 vCPUs (AMD EPYC).", "HSE06 relaxation, in the main cell, 8 runs: 7 to 17 s each on one H100.", "r²SCAN single point, in the main cell on 2×2×2 k-points, 16 runs: 87 to 308 s each on 16 vCPUs (AMD EPYC, Intel Xeon).", "r²SCAN single point, in the main cell, 5 runs: 61 to 142 s each on 8 vCPUs (AMD EPYC).", "r²SCAN relaxation, in the large cell: 113 s on 32 vCPUs (AMD EPYC).", "r²SCAN relaxation, in the large cell, 5 runs: 9 to 15 s each on one H100."]}